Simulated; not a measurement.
{"formula": "HfRhPd2", "space_group": "P4/mmm", "property": "electric field gradients and quadrupole couplings", "method": {"name": "r²SCAN", "program": "our DFT code", "known_error": "In our tests on 74 crystals, 83 quadrupole couplings of various elements lay typically 10% from the measured ones, and within 25% four times in five, though small ones can be far off."}, "notes": ["The gradients are for atoms at rest. Vzz is the tensor's principal value of largest size. A coupling is the size of eQVzz/h, for the isotope's tabulated quadrupole moment Q (Stone, IAEA, INDC(NDS)-0833, 2021).", "Spin–orbit coupling is left out, which can move the gradients at and beside Hf. In our tests it moved some heavy elements' by next to nothing, and Bi's in Bi₂Se₃ by over half.", "The gradient at Pd is what is left of large parts that cancel. In our repeats of gradients over 0.3 × 10²¹ V/m² that passed our other checks, our DFT code's and VASP's sizes differed by over a quarter at 3 of 36 sites of Pd and 12 of 55 of Pt."], "caution": "Some of these results are doubtful; see the notes after them.", "structure": {"cell": {"a": 3.92, "c": 4.036}, "sites": [["Hf", "1a", 0, 0, 0], ["Rh", "1c", 0.5, 0.5, 0], ["Pd", "2e", 0, 0.5, 0.5]], "relaxed_in": "r²SCAN", "starting_structure": "a calculated one from the Alexandria database"}, "values": {"sites": {"Hf": {"Vzz_1e21_V_per_m2": 2.46, "asymmetry": 0.0, "Vzz_axis": "along c", "isotope": "177Hf", "quadrupole_coupling_size_MHz": 201, "highest_NQR_line_MHz": 43.0}, "Rh": {"Vzz_1e21_V_per_m2": -5.38, "asymmetry": 0.0}, "Pd": {"Vzz_1e21_V_per_m2": -6.65, "asymmetry": 0.13, "isotope": "105Pd", "quadrupole_coupling_size_MHz": 106, "highest_NQR_line_MHz": 31.7}}}, "ground_state": {"method": "r²SCAN", "program": "our DFT code", "energy_above_hull_meV_per_atom": 29, "magnetic_order": "none"}, "notes_on_the_results": {"notes": ["At Rh and Pd, a coarser mesh of k-points may change the gradient by up to a quarter, or by 0.04 × 10²¹ V/m² where it is small."]}, "run_times": {"this_property": ["Our DFT code, r²SCAN single point with electric field gradients (4 atoms, 16,000 k-points): 22 s on 16 vCPUs (AMD EPYC).", "Our DFT code, r²SCAN single point with electric field gradients (4 atoms, 6,300 k-points): 34 s on 4 vCPUs (AMD EPYC).", "Together these used 8.1 vCPU-minutes."]}}